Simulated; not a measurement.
{"formula": "C8H16N2O6Zn", "space_group": "P2_1/c", "property": "Bader charges", "method": {"name": "r²SCAN+rVV10, with Bader's analysis of the density", "program": "our DFT code", "known_error": "In our tests on over 100 crystals, our DFT code's and VASP's mean charges of an element differed by 0.01 e in the median, and by about 0.3 e at most, in perchlorates, where our DFT code's match a calculation with all the electrons."}, "notes": ["Sites are numbered by element in the order of the structure's list, and are given only where an element's atoms differ by 0.05 e or more.", "A Bader charge is not an oxidation state: in a salt it's usually smaller, and in an alloy it also counts how the atoms share the space.", "Our own script averages the atoms' charges, and gives any maximum of the density on a bond between two like atoms of a non-metal or metalloid to those atoms.", "The remaining notes are on the crystal's structure and ground state.", "The gap in r²SCAN+rVV10 is typically 20 to 30% too narrow, by our tests."], "structure": {"cell": {"a": 6.279, "b": 7.212, "c": 11.704, "beta": 102.9}, "sites": [["N", "4e", 0.3386, 0.1384, 0.0161], ["H", "4e", 0.0404, 0.5838, 0.7281], ["H", "4e", 0.1119, 0.7333, 0.1707], ["H", "4e", 0.2422, 0.0914, 0.4614], ["H", "4e", 0.32, 0.1926, 0.8383], ["H", "4e", 0.355, 0.6453, 0.3637], ["H", "4e", 0.4407, 0.1006, 0.5949], ["H", "4e", 0.4263, 0.0519, 0.192], ["H", "4e", 0.4164, 0.7264, 0.57], ["Zn", "2a", 0, 0, 0], ["C", "4e", 0.1083, 0.1484, 0.6066], ["C", "4e", 0.2941, 0.1688, 0.5435], ["C", "4e", 0.4386, 0.1367, 0.9129], ["C", "4e", 0.4993, 0.0574, 0.1159], ["O", "4e", 0.0376, 0.7279, 0.4077], ["O", "4e", 0.1044, 0.6314, 0.6645], ["O", "4e", 0.1037, 0.0067, 0.6681]], "relaxed_in": "r²SCAN+rVV10", "starting_structure": "a measured one from the Crystallography Open Database"}, "values": {"mean_charges_e": {"N": -1.08, "H": 0.2, "Zn": 1.37, "C": 0.66, "O": -1.27}, "charges_of_unlike_sites_e": {"H1": 0.64, "H2": 0.65, "H3": 0.08, "H4": 0.03, "H5": 0.07, "H6": 0.04, "H7": 0.05, "H8": 0.03, "C1": 1.72, "C2": 0.3, "C3": 0.32, "C4": 0.3}, "mean_basin_volumes_Å3": {"N": 9.1, "H": 5.1, "Zn": 9.3, "C": 6.7, "O": 15.9}}, "ground_state": {"method": "r²SCAN+rVV10", "program": "our DFT code", "energy_above_hull_meV_per_atom": 118, "magnetic_order": "none"}, "notes_on_the_results": {"notes": ["The remaining notes are on the crystal's structure and ground state.", "Its volume ends 6% smaller than in the measured structure from which it began. The calculation leaves out thermal and zero-point expansion."]}, "run_times": {"this_property": ["Our DFT code, r²SCAN+rVV10 single point with Bader charges (66 atoms, 72 k-points): 19 s on 16 vCPUs (AMD EPYC)."]}}